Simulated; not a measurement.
{"subject": "Diffusion of one Ti adatom at an A step (with a square microfacet) of Au(111)", "series": ["Adatoms at an A step (with a square microfacet) of Au(111), in which the adatom changes", "Ti adatoms at an A step (with a square microfacet) of metals' close-packed faces, in which the substrate's metal changes"], "substrate": "The cell has Au₈₀ and one adatom, in 11.60 × 11.96 Å at 90°, and is 24.9 Å high. It was cut from the fcc crystal (a = 4.101 Å in r²SCAN+rVV10), with close-packed rows along x, and its lowest 40 atoms are held. The slab is the vicinal (3 2 2) face, whose straight steps have no kinks and lie only four or five rows apart. The clean slab was relaxed in each semilocal method, also from one random shake, which found nothing lower by over 0.02 eV. No other reconstruction was tried, whatever the real face does.", "method": {"r²SCAN+rVV10": "Plane-wave PAW in the DFT code, with a cutoff of 450 eV (the middle of a smooth one), 3 × 3 k-points centred on Γ, Gaussian smearing of 0.15 eV extrapolated to zero, and a dipole correction. Spin is collinear, with a free moment. Each site and saddle is converged to 0.03 eV/Å on DFT's own forces, and each saddle's DFT curvature along its path is negative or nearly zero, unless a doubt says otherwise. Forces had an SCF tolerance of 1e-6 eV an atom, which is looser than the default. Each energy had the default, and the program's search for lower electronic states.", "PBEsol": "Converged in the same way at its own lattice constant (-0.4%), with a cutoff of 420 eV. Its points began at r²SCAN+rVV10's, and it had no search of its own for other sites or paths.", "RPBE": "Converged in the same way at its own lattice constant (+2.4%), with a cutoff of 420 eV. r²SCAN+rVV10's points didn't give its barriers, so it had a search of its own, from those paths.", "search": "The learned potential PET-MAD-S v1.6.0 and then PET-OMat-S v1.0.0, corrected to this case's 65 r²SCAN+rVV10 points, proposed the structures. From 18 unlike places it found 6 sites and traced 8 paths between sites, and 1 exchange with one surface atom, of which DFT followed the lowest if it came within about 0.6 eV of the hops. Every energy here is DFT's, but which sites a saddle joins, and the stability of each point in other directions, rest on that corrected potential.", "left_out": "The energies have no zero-point or thermal part, and no spin–orbit coupling. The cell is neutral, and the surface has no defects but those named."}, "known_errors": ["Against 5 measured barriers along steps, r²SCAN+rVV10's median error is 35% (0.27 eV), and against 10 measured Ehrlich–Schwoebel barriers it is 0.15 eV (120% of their mean size), with 0.68 eV the worst. PBEsol's are 39% and 136%, and RPBE's 30% and 98%. Always guessing the median measured value would err by 18% and 0.05 eV (44%), so both miss our marks. It was noticed afterwards that one measured descent probably counts from a trap at the step's brink. Counted so, r²SCAN+rVV10's median error falls to 0.10 eV (85%), which still misses. Real steps have kinks, at which descent can be easier. On flat faces, mostly of metals, r²SCAN+rVV10's barriers have a median error of 26% against 87 measurements, which misses our mark of 20%.", "Against 26 measured adsorption energies of metal atoms, nearly all on metals, r²SCAN+rVV10's median error is 26% (0.53 eV; always guessing the measured median gives 15%), and it binds too strongly in 21. That misses our mark of 10%.", "A harder search from other starts, begun on another potential, was made for 7 random cases of this sort (1 slower one had not ended, and may do worse). It changed none of 27 barriers by over 0.03 eV, and 1 more had a value in only one of the searches. Rearranged structures are only met by chance, and it met one over 0.1 eV below the usual search's lowest in none of those cases.", "In 4 random cases at steps, one more layer with a finer k-mesh and more vacuum changed barriers by a mean of 0.02 eV (4% of their mean size) and at most 0.05 eV, and adsorption energies by a mean of 0.01 eV (1% or less of their mean size) and at most 0.01 eV. It changed one case's Ehrlich–Schwoebel barriers by more, from +0.09 to -0.06 eV by a hop, and from -0.07 to -0.16 by exchange. Wider terraces weren't tried. "], "meanings": "An adsorption energy is from the clean slab and the free atom, and is negative where the atom binds. The terrace's hop runs along the step, between the first and second rows behind the edge's own, though here its highest saddle lies between the second and the third in r²SCAN+rVV10 and PBEsol. A barrier for descending counts from the lowest site at the brink, or from the terrace's if the brink has none. An Ehrlich–Schwoebel barrier is the descent's saddle less that of the terrace's hop. In an exchange the adatom takes the place of an atom of the edge, and pushes it out to the step's foot. Exchange on the terrace and along the foot isn't covered, though on some (100) faces it is the terrace's easier move.", "doubts": ["Some of these results are doubtful; see the notes after them."], "energies_eV": {"barrier for hopping on the terrace": {"r²SCAN+rVV10": 0.084, "PBEsol": 0.066}, "barrier for hopping along the step's foot": {"r²SCAN+rVV10": 0.532, "PBEsol": 0.629}, "barrier for descending by a hop": {"r²SCAN+rVV10": 0.597, "PBEsol": 0.697, "RPBE": 0.607}, "Ehrlich–Schwoebel barrier, by a hop": {"r²SCAN+rVV10": 0.513, "PBEsol": 0.631}, "energy at the step's foot, from the terrace": {"r²SCAN+rVV10": -1.059, "PBEsol": -1.181, "RPBE": -0.977}, "adsorption energy at the step's foot": {"r²SCAN+rVV10": -4.76, "PBEsol": -5.465, "RPBE": -4.358}, "adsorption energy in the rearranged structure": {"r²SCAN+rVV10": -5.244}}, "not_found": ["The barrier for hopping on the terrace isn't given in RPBE, as RPBE's lowest route runs below the site from which it starts, by 0.17 eV on the corrected potential, so the atom may be trapped on the way. That route's top lies 0.09 eV above the site.", "RPBE has no barrier for hopping along the step's foot, as it didn't converge on a saddle at the top of the path.", "Nor is any Ehrlich–Schwoebel barrier given in RPBE, as those count from the terrace's saddle.", "The barrier for descending by exchange isn't given in r²SCAN+rVV10, PBEsol and RPBE. Its saddle lies 0.10, 0.09 and 0.10 eV above the lowest site, but it begins at another site, and in r²SCAN+rVV10 the lowest way to there that was traced takes about 0.14 eV."], "agreement_between_methods": ["The barrier for hopping along the step's foot spans 0.097 eV among these 2 methods, or 17% of their mean size.", "The adsorption energy at the step's foot spans 1.107 eV among these 3 methods, or 23% of their mean size.", "They agree on the sign of each energy that more than one of them gives."], "sites_and_saddles_in_r²SCAN+rVV10": {"terrace site": {"nearest_neighbours_A": "2 Au at 2.55, 1 Au at 2.80, 1 Au at 2.82", "distance_beyond_the_edge's_row_A": -4.84, "height_over_the_edge's_row_A": 1.99, "most_displaced_atom_of_the_slab": "Au, by 0.26 Å", "adatom's_Bader_charge_e": 1.26, "adatom's_Hirshfeld_moment_muB": 1.78, "cell's_moment_muB": 2.06, "change_in_the_work_function_eV": -0.75, "atoms_around_the_adatom_A": "Ti 0.00 0.00 0.00; Au 1.64 -0.44 -1.90; Au -1.64 -0.44 -1.89; Au 0.00 1.94 -2.01; Au 0.00 -2.61 -1.05; Au 2.93 2.01 -2.21; Au -2.93 2.01 -2.21"}, "saddle on the terrace": {"energy_over_the_terrace_site_eV": 0.084, "nearest_neighbours_A": "1 Au at 2.54, 1 Au at 2.58, 1 Au at 2.66", "distance_beyond_the_edge's_row_A": -5.55, "height_over_the_edge's_row_A": 2.01, "most_displaced_atom_of_the_slab": "Au, by 0.28 Å", "adatom's_Bader_charge_e": 1.24, "adatom's_Hirshfeld_moment_muB": 1.81, "cell's_moment_muB": 1.98, "change_in_the_work_function_eV": -0.76, "adatom's_rough_share_of_the_motion_along_the_path": 0.57, "atoms_around_the_adatom_A": "Ti 0.00 0.00 0.00; Au 1.31 -1.29 -1.76; Au -0.39 1.38 -2.15; Au -1.83 -1.09 -1.59; Au 2.51 1.22 -1.99; Au -0.32 -3.42 -1.07; Au -3.26 1.27 -2.10"}, "saddle of the descent by a hop": {"energy_over_the_terrace_site_eV": 0.597, "nearest_neighbours_A": "1 Au at 2.52, 1 Au at 2.53", "distance_beyond_the_edge's_row_A": 1.01, "height_over_the_edge's_row_A": 1.67, "most_displaced_atom_of_the_slab": "Au, by 0.26 Å", "adatom's_Bader_charge_e": 1.08, "adatom's_Hirshfeld_moment_muB": 2.14, "cell's_moment_muB": 2.32, "change_in_the_work_function_eV": -0.89, "adatom's_rough_share_of_the_motion_along_the_path": 0.94, "atoms_around_the_adatom_A": "Ti 0.00 0.00 0.00; Au -1.69 0.57 -1.79; Au 1.69 0.57 -1.79; Au 0.00 2.90 -2.10; Au 1.45 -1.80 -3.43; Au -1.45 -1.80 -3.43; Au 0.00 0.60 -4.13"}, "saddle of the descent by exchange, whose barrier isn't given": {"energy_over_the_terrace_site_eV": 0.105, "nearest_neighbours_A": "1 Au at 2.55, 1 Au at 2.57, 1 Au at 2.66", "distance_beyond_the_edge's_row_A": -1.79, "height_over_the_edge's_row_A": 2.04, "most_displaced_atom_of_the_slab": "Au, by 0.19 Å", "adatom's_Bader_charge_e": 1.21, "adatom's_Hirshfeld_moment_muB": 1.85, "cell's_moment_muB": 2.17, "change_in_the_work_function_eV": -0.91, "adatom's_rough_share_of_the_motion_along_the_path": 0.64, "atoms_around_the_adatom_A": "Ti 0.00 0.00 0.00; Au -1.62 0.27 -1.96; Au 1.64 0.26 -1.95; Au 0.02 -2.17 -1.54; Au 0.01 2.52 -2.32; Au -2.90 -2.19 -1.61; Au 2.93 -2.19 -1.61"}, "site at the step's foot": {"energy_over_the_terrace_site_eV": -1.059, "nearest_neighbours_A": "2 Au at 2.64, 2 Au at 2.68, 1 Au at 2.86", "distance_beyond_the_edge's_row_A": 2.3, "height_over_the_edge's_row_A": -0.1, "most_displaced_atom_of_the_slab": "Au, by 0.20 Å", "adatom's_Bader_charge_e": 1.38, "adatom's_Hirshfeld_moment_muB": 1.56, "cell's_moment_muB": 1.85, "change_in_the_work_function_eV": -0.37, "atoms_around_the_adatom_A": "Ti 0.00 0.00 0.00; Au -1.58 -0.21 -2.10; Au 1.59 -0.21 -2.10; Au -1.48 2.23 -0.25; Au 1.48 2.23 -0.25; Au 0.00 -2.48 -1.42; Au 0.00 2.20 -2.70"}, "saddle along the step's foot": {"energy_over_the_terrace_site_eV": -0.527, "nearest_neighbours_A": "1 Au at 2.52, 1 Au at 2.70, 2 Au at 2.79", "distance_beyond_the_edge's_row_A": 2.96, "height_over_the_edge's_row_A": -0.17, "most_displaced_atom_of_the_slab": "Au, by 0.45 Å", "adatom's_Bader_charge_e": 1.36, "adatom's_Hirshfeld_moment_muB": 1.58, "cell's_moment_muB": 1.67, "change_in_the_work_function_eV": -0.49, "adatom's_rough_share_of_the_motion_along_the_path": 0.85, "atoms_around_the_adatom_A": "Ti 0.00 0.00 0.00; Au 0.00 0.50 -2.47; Au 0.00 2.69 -0.29; Au -1.42 -1.92 -1.43; Au 1.43 -1.92 -1.43; Au -2.88 0.42 -1.93; Au 2.88 0.42 -1.93; Au -2.86 2.81 -0.37; Au 2.86 2.82 -0.37"}, "rearranged structure": {"energy_over_the_terrace_site_eV": -1.543, "nearest_neighbours_A": "1 Au at 2.69, 1 Au at 2.71, 1 Au at 2.72, 1 Au at 2.80, 1 Au at 2.82, 1 Au at 2.84, 1 Au at 2.90, 1 Au at 2.92", "distance_beyond_the_edge's_row_A": 0.14, "height_over_the_edge's_row_A": -0.08, "most_displaced_atom_of_the_slab": "Au, by 2.80 Å, with its neighbours 1 Ti at 2.69, 1 Au at 2.72, 1 Au at 2.74, 1 Au at 2.75, 1 Au at 2.95 Å", "adatom's_Bader_charge_e": 1.52, "adatom's_Hirshfeld_moment_muB": 1.19, "cell's_moment_muB": 1.52, "change_in_the_work_function_eV": -0.13, "atoms_around_the_adatom_A": "Ti 0.00 0.00 0.00; Au -1.49 -2.18 0.50; Au -1.45 0.10 -2.29; Au 1.43 0.12 -2.31; Au -1.39 2.42 -0.22; Au 1.42 2.43 -0.20; Au 2.84 0.06 0.08; Au 0.15 -2.34 -1.70; Au -2.91 0.13 0.23; Au 0.01 2.62 -2.75; Au 2.95 -2.34 -1.50"}}, "clean_surface": {"work_function_eV": {"r²SCAN+rVV10": 5.18, "PBEsol": 5.22, "RPBE": 4.96}}, "free_atom": {"moment_muB": {"r²SCAN+rVV10": 4.0, "PBEsol": 4.0, "RPBE": 3.7}, "note": "Each is that method's lowest state, while the real atom has 2 unpaired electrons (by ASE's table)."}, "notes_on_the_results": {"doubts": ["The search met a structure in which the atom has gone beneath the surface, or displaced or reacted with its atoms, and which is 0.48 eV lower in r²SCAN+rVV10 and 0.96 eV lower in RPBE. So any barriers are those of a metastable adatom, and the barrier to that structure, which isn't given in r²SCAN+rVV10, may be lower.", "In r²SCAN+rVV10 a path between sites leads down into a rearranged structure, on the corrected potential. It wasn't counted as a hop, so the atom may well sink or react before it hops, and no rates are given."]}, "run_times": ["r²SCAN+rVV10 relaxation of a bulk metal in the DFT code (1 atoms): 8 s on 8 vCPUs (AMD EPYC).", "r²SCAN+rVV10 relaxation of a clean slab (80 atoms): 955 s on 16 vCPUs (Intel Xeon).", "search for sites and paths on the learned potential PET-MAD-S v1.6.0 (81 atoms): 733 s on 8 vCPUs (Intel Xeon).", "r²SCAN+rVV10 single points that steer the search in the DFT code, 16 runs (81 atoms): 18 to 54 s each on one H100.", "search for sites and paths on the learned potential PET-OMat-S v1.0.0, corrected to the DFT points so far, 9 runs (81 atoms): 251 to 605 s each on 8 vCPUs (AMD EPYC, Intel Xeon).", "r²SCAN+rVV10 points that settle a minimum, and its search for lower states, in the DFT code, 3 runs (81 atoms): 60 to 79 s each on one H100.", "r²SCAN+rVV10 points that settle a saddle, and its search for lower states, in the DFT code, 7 runs (81 atoms): 78 to 206 s each on one H100.", "r²SCAN+rVV10 single point of a clean slab, with the search for lower states, in the DFT code (80 atoms): 1,278 s on 16 vCPUs (Intel Xeon).", "r²SCAN+rVV10 states of a free atom in the DFT code (1 atoms): 146 s on 8 vCPUs (AMD EPYC).", "r²SCAN+rVV10 single points for the adatom's vibrations in the DFT code, 5 runs (81 atoms): 65 to 131 s each on one H100.", "PBEsol relaxation of a bulk metal in the DFT code (1 atoms): 7 s on 8 vCPUs (AMD EPYC).", "PBEsol relaxation of a clean slab, 2 runs (80 atoms): 139 to 552 s each on 16 vCPUs (Intel Xeon).", "PBEsol single point of a clean slab, with the search for lower states, in the DFT code (80 atoms): 407 s on 16 vCPUs (AMD EPYC).", "PBEsol states of a free atom in the DFT code (1 atoms): 24 s on 8 vCPUs (AMD EPYC).", "PBEsol points that settle a minimum, and its search for lower states, in the DFT code, 2 runs (81 atoms): 35 to 56 s each on one H100.", "PBEsol points that settle a saddle, and its search for lower states, in the DFT code, 4 runs (81 atoms): 54 to 94 s each on one H100.", "RPBE relaxation of a bulk metal in the DFT code (1 atoms): 7 s on 8 vCPUs (AMD EPYC).", "RPBE relaxation of a clean slab, 2 runs (80 atoms): 68 to 495 s each on 16 vCPUs (AMD EPYC, Intel Xeon).", "RPBE single point of a clean slab, with the search for lower states, in the DFT code (80 atoms): 672 s on 16 vCPUs (Intel Xeon).", "RPBE states of a free atom in the DFT code (1 atoms): 65 s on 8 vCPUs (AMD EPYC).", "RPBE points that settle a minimum, and its search for lower states, in the DFT code, 3 runs (81 atoms): 45 to 52 s each on one H100.", "RPBE points that settle a saddle, and its search for lower states, in the DFT code, 9 runs (81 atoms): 42 to 92 s each on one H100.", "RPBE single points that steer the search in the DFT code, 7 runs (81 atoms): 13 to 25 s each on one H100."]}